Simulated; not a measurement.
{"formula": "C15H12Br2O3", "space_group": "P-1", "property": "Bader charges", "method": {"name": "r²SCAN+rVV10, with Bader's analysis of the density", "program": "our DFT code", "known_error": "In our tests on over 100 crystals, our DFT code's and VASP's mean charges of an element differed by 0.01 e in the median, and by about 0.3 e at most, in perchlorates, where our DFT code's match a calculation with all the electrons."}, "notes": ["Sites are numbered by element in the order of the structure's list, and are given only where an element's atoms differ by 0.05 e or more.", "A Bader charge is not an oxidation state: in a salt it's usually smaller, and in an alloy it also counts how the atoms share the space.", "Our own script averages the atoms' charges, and gives any maximum of the density on a bond between two like atoms of a non-metal or metalloid to those atoms.", "The remaining notes are on the crystal's structure and ground state.", "In a crystal of molecules, the gap in r²SCAN+rVV10 was typically 35 to 45% narrower than by G₀W₀ in our tests."], "structure": {"cell": {"a": 7.003, "b": 9.941, "c": 10.578, "alpha": 84.81, "beta": 82.04, "gamma": 70.24}, "sites": [["C", "2i", 0.0706, 0.3641, 0.3375], ["C", "2i", 0.0834, 0.2365, 0.4044], ["C", "2i", 0.182, 0.1285, 0.7892], ["C", "2i", 0.1823, 0.4493, 0.3656], ["C", "2i", 0.1915, 0.0983, 0.9191], ["C", "2i", 0.2065, 0.1901, 0.5041], ["C", "2i", 0.2163, 0.0271, 0.1792], ["C", "2i", 0.2335, 0.0454, 0.5646], ["C", "2i", 0.2588, 0.0198, 0.7021], ["C", "2i", 0.2842, 0.958, 0.965], ["C", "2i", 0.2984, 0.6477, 0.311], ["C", "2i", 0.3006, 0.4041, 0.4672], ["C", "2i", 0.3113, 0.2768, 0.536], ["C", "2i", 0.3497, 0.8787, 0.7479], ["C", "2i", 0.3644, 0.8495, 0.8765], ["H", "2i", -0.0048, 0.1721, 0.3831], ["H", "2i", 0.0518, 0.0737, 0.1757], ["H", "2i", 0.1085, 0.238, 0.7565], ["H", "2i", 0.1279, 0.1842, 0.9846], ["H", "2i", 0.2478, 0.9743, 0.2724], ["H", "2i", 0.2573, 0.696, 0.4041], ["H", "2i", 0.2861, 0.111, 0.161], ["H", "2i", 0.2763, 0.7305, 0.2348], ["H", "2i", 0.3825, 0.47, 0.4933], ["H", "2i", 0.4091, 0.7938, 0.6811], ["H", "2i", 0.4083, 0.2421, 0.6122], ["H", "2i", 0.4577, 0.5777, 0.3008], ["O", "2i", 0.1671, 0.5694, 0.2932], ["O", "2i", 0.2347, 0.9477, 0.5005], ["O", "2i", 0.3041, 0.9187, 0.0881], ["Br", "2i", 0.1006, 0.5731, 0.7951], ["Br", "2i", 0.5013, 0.6608, 0.9373]], "relaxed_in": "r²SCAN+rVV10", "starting_structure": "a measured one from the Crystallography Open Database"}, "values": {"mean_charges_e": {"C": 0.18, "H": 0.08, "O": -1.17, "Br": -0.07}, "charges_of_unlike_sites_e": {"C1": -0.09, "C2": 0.01, "C3": -0.03, "C4": 0.61, "C5": -0.01, "C6": -0.02, "C7": 0.41, "C8": 1.0, "C9": -0.03, "C10": 0.6, "C11": 0.42, "C12": -0.02, "C13": -0.01, "C14": 0.01, "C15": -0.1, "H1": 0.11, "H2": 0.05, "H3": 0.1, "H4": 0.08, "H5": 0.09, "H6": 0.06, "H7": 0.05, "H8": 0.09, "H9": 0.05, "H10": 0.11, "H11": 0.07, "H12": 0.04}, "mean_basin_volumes_Å3": {"C": 9.7, "H": 6.0, "O": 14.8, "Br": 36.9}}, "ground_state": {"method": "r²SCAN+rVV10", "program": "our DFT code", "energy_above_hull_meV_per_atom": 256, "magnetic_order": "none"}, "notes_on_the_results": {"notes": ["The basins leave out 2% of the cell, where the density is under 0.001 electrons per bohr³."]}, "run_times": {"this_property": ["Our DFT code, r²SCAN+rVV10 single point with Bader charges (64 atoms, 60 k-points): 47 s on 16 vCPUs (AMD EPYC)."]}}